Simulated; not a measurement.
{"formula": "C11H8AgN5O3", "space_group": "P-1", "property": "orbital make-up of the electronic states", "method": {"name": "r²SCAN+rVV10, with Löwdin's projections of the states", "program": "our DFT code", "known_error": "In our tests on 61 crystals, our DFT code and VASP agreed within 0.05 eV on a centre and 1 point on a share nine times in ten, but another choice of orbitals often changes a share by 10 to 60% of itself, and typically moves a centre by 0.1 eV, or by 0.3 for an early metal's d and 0.7 for a metal's p."}, "notes": ["Our DFT code projects the states on free atoms' orbitals, made orthogonal by Löwdin's method, and our own script averages over energy, so counts and shares are approximate.", "A shell's centre is the mean energy of the middle 80% of its filled states, over all its element's atoms, and its marks are the means around their 10% and 90% points. Its count includes its share of the bonds, so a formally empty shell has one too.", "Energies are from the valence-band top, and states are counted down to −12 eV. A shell may have gaps between its marks, so its centre is a mean and needn't be a level. Weight in a distant band can pull a mark far out, and the centre too.", "The shares of the highest filled and the lowest empty state are means over any states that are degenerate with them. Those within 0.3 eV can differ, since a flatter band nearby can outweigh that state.", "The rest of the states lies in shells that aren't named, such as most elements' outer s, or in no orbital, as between the atoms. Most metals' empty p shells aren't projected on, so their neighbours' counts and shares take in part of that weight.", "The remaining notes are on the crystal's structure and ground state.", "r²SCAN+rVV10 puts Cu's and Ag's filled d levels too high, so such a compound's gap is typically 0.6 to 1.1 eV too narrow, and can close."], "caution": "Some of these results are doubtful; see the notes after them.", "values": {"filled_shells": {"Ag 4d": {"electrons_per_atom": 9.9, "centre_eV": -1.7, "lower_mark_eV": -3.5, "upper_mark_eV": -0.5}, "C 2p": {"electrons_per_atom": 2.7, "centre_eV": -5.41, "lower_mark_eV": -9.7, "upper_mark_eV": -1.7}, "O 2p": {"electrons_per_atom": 4.5, "centre_eV": -3.65, "lower_mark_eV": -8.7, "upper_mark_eV": -0.8}, "N 2p": {"electrons_per_atom": 2.8, "centre_eV": -5.8, "lower_mark_eV": -9.8, "upper_mark_eV": -1.9}, "H 1s": {"electrons_per_atom": 0.7, "centre_eV": -6.37, "lower_mark_eV": -10.1, "upper_mark_eV": -3.9}}, "shares_within_0.3_eV_of_the_valence_band_top_percent": {"Ag 4d": 49, "O 2p": 21, "N 2p": 15, "C 2p": 5, "H 1s": 1, "the rest": 10}, "shares_within_0.3_eV_of_the_conduction_band_bottom_percent": {"N 2p": 51, "C 2p": 43, "Ag 4d": 1, "the rest": 4}, "shares_of_the_highest_filled_state_percent": {"Ag 4d": 48, "O 2p": 19, "N 2p": 16, "C 2p": 5, "H 1s": 1, "the rest": 11}, "shares_of_the_lowest_empty_state_percent": {"N 2p": 51, "C 2p": 43, "Ag 4d": 1, "the rest": 4}}, "structure": {"cell": {"a": 8.173, "b": 8.47, "c": 9.554, "alpha": 102.14, "beta": 108.62, "gamma": 108.81}, "sites": [["Ag", "2i", 0.1778, 0.3708, 0.4428], ["C", "2i", 0.1129, 0.6104, 0.8826], ["C", "2i", 0.1323, 0.7526, 1.0013], ["C", "2i", 0.1964, 0.2345, 0.7303], ["C", "2i", 0.2033, 0.4991, 0.9175], ["C", "2i", 0.2245, 0.1363, 0.828], ["C", "2i", 0.2424, 0.7754, 0.1538], ["C", "2i", 0.245, 0.0609, 0.5434], ["C", "2i", 0.2692, -0.0039, 0.7779], ["C", "2i", 0.2762, 0.955, 0.6319], ["C", "2i", 0.3159, 0.5231, 0.0715], ["C", "2i", 0.33, 0.6613, 0.1883], ["O", "2i", 0.2626, 0.1985, 0.234], ["O", "2i", 0.4695, 0.7129, 0.7898], ["O", "2i", 0.4694, 0.6622, 0.5566], ["N", "2i", 0.0132, 0.5511, 0.7222], ["N", "2i", 0.0359, 0.4141, 0.6576], ["N", "2i", 0.1507, 0.3793, 0.7728], ["N", "2i", 0.2094, 0.201, 0.5924], ["N", "2i", 0.4419, 0.2742, 0.2948], ["H", "2i", 0.0626, 0.8385, 0.9739], ["H", "2i", 0.2136, 0.1682, 0.9396], ["H", "2i", 0.2525, 0.0396, 0.4302], ["H", "2i", 0.2623, 0.8845, 0.2496], ["H", "2i", 0.2989, 0.9193, 0.8521], ["H", "2i", 0.3054, 0.8433, 0.5878], ["H", "2i", 0.3865, 0.438, 0.0991], ["H", "2i", 0.4105, 0.6821, 0.3103]], "relaxed_in": "r²SCAN+rVV10", "starting_structure": "a measured one from the Crystallography Open Database"}, "ground_state": {"method": "r²SCAN+rVV10", "program": "our DFT code", "energy_above_hull_meV_per_atom": 411, "magnetic_order": "none"}, "notes_on_the_results": {"notes": ["What a shell has below the lowest energy that is counted, as in the 2s bands of N, O and F, is left out, so its count can be short. That limit may run through a band here, so the marks and centres of H 1s may depend on it.", "The remaining notes are on the crystal's structure and ground state.", "Its volume ends 6% smaller than in the measured structure from which it began. The calculation leaves out thermal and zero-point expansion."]}, "run_times": {"this_property": ["Our DFT code, r²SCAN+rVV10 single point with density of states (56 atoms, 48 k-points, 448-point k-mesh for the density of states): 1.9 min on 16 vCPUs (AMD EPYC)."]}}